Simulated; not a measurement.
{"formula": "Li2ZnSnSe4", "space_group": "Pc", "property": "point defect", "of": {"defect": "Li vacancy", "site": ["Li", "2a", 0.2534, 0.335, 0.755]}, "method": {"name": "DD-RSH-CAM supercell at one k-point, with the atoms held where r²SCAN left them after a search in PBEsol, and corrected for its size", "program": "VASP 6.6.1, with our DFT code for the band gap and the permittivities, and pydefect 0.10.1 for the correction"}, "notes": ["The remaining notes are on the crystal's structure and ground state.", "The gap in r²SCAN is typically 20 to 30% too narrow, by our tests."], "values": {"host_band_gap_eV": 3.26, "stable_charges": [0, -1], "further_charges_may_be_stable": true, "transition_levels": [{"charges": "0/-1", "above_valence_band_eV": 0.79, "below_conduction_band_eV": 2.47}]}, "structure": {"cell": {"a": 6.732, "b": 7.068, "c": 10.738, "beta": 128.78}, "sites": [["Li", "2a", 0, 0.1598, 0], ["Li", "2a", 0.2534, 0.335, 0.755], ["Zn", "2a", 0.7475, 0.3249, 0.2509], ["Sn", "2a", 0.4995, 0.1729, 0.5028], ["Se", "2a", 0.1166, 0.1822, 0.4982], ["Se", "2a", 0.382, 0.3277, 0.2515], ["Se", "2a", 0.6275, 0.1673, 0.0086], ["Se", "2a", 0.8689, 0.3455, 0.7507]], "relaxed_in": "r²SCAN", "starting_structure": "a measured one from the Crystallography Open Database"}, "ground_state": {"method": "r²SCAN", "program": "our DFT code", "energy_above_hull_meV_per_atom": 0, "magnetic_order": "none"}, "notes_on_the_results": {"notes": ["Charges from +1 to −1 were calculated, in a supercell of 48 atoms whose images lie 9.8 Å apart. There, at one mean-value k-point, away from Γ, VASP relaxed ten defect structures with PBEsol, and then, with r²SCAN, the best at each charge that the defect held. A relaxation stops, often at its first step in the second functional, once it is predicted to gain under 4 meV more in the first or 8 meV in the second, and that gain is counted. One that runs out of steps may have up to 50 meV left. The size correction (after Kumagai and Oba) uses a static permittivity of 7.5 to 8.3 by axis. Of two sites it is on the one that is lowest at a charge of −1, by 0.05 eV in PBEsol. Its other charges were started only there, and on another site its levels may differ.", "VASP then ran DD-RSH-CAM on three of the defect's structures and on the perfect cell, with the atoms held. Those are the states that were stable in r²SCAN or might become so, and the hybrid hasn't tested any other charge. The valence-band top is the perfect cell's highest level, moved by r²SCAN's step from its k-point to the true top, and the gap of 3.3 eV is DD-RSH-CAM's by our DFT code. These values leave out spin–orbit coupling, which narrows the ground state's gap by 0.10 eV. DD-RSH-CAM's share of exact exchange falls from 100% at short range to 19% at long range, which is the inverse of the crystal's electronic permittivity, and is half way between at 0.4 Å.", "As the Fermi level rises through the gap, the defect's charge goes from 0 to −1. (0/−1) lies 0.79 eV above the valence-band top and 2.47 eV below the conduction-band bottom. No positive state was found to be stable in the gap (but no starting structure put a second hole into the first one's distortion).", "Counting from the valence-band top, the study from r²SCAN's energies, in HSE06's gap of 2.6 eV, has (0/−1) at 0.73 eV. That puts (0/−1) 1.85 eV below HSE06's conduction-band bottom. That study's energy at a charge of 0 isn't plain r²SCAN's, whose self-interaction tends to spread a carrier. The trapped hole's energy is taken from its orbital, as calculated in the same structure without that carrier.", "At a charge of −1, its 4 nearest Se (at first 2.54 to 2.56 Å away) move about 0.15 Å inwards. At a charge of 0, with one unpaired electron and 63% of the atoms' spin on one Se, its 4 nearest Se (at first 2.54 to 2.56 Å away) move by up to 0.2 Å outwards and 0.3 Å inwards.", "With self-interaction taken out, the study in r²SCAN traps a hole 0.73 eV from the valence-band top, at a charge of 0. Methods can differ by half an eV or more on such a carrier, even on one structure."], "on_the_method": {"known_error": "This sort of defect wasn't checked systematically, but donors' levels deeper than 0.1 eV were 0.4 eV from measured ones on average, and anion vacancies' 0.2 eV."}}, "run_times": {"this_property": ["Our DFT code, r²SCAN DFPT permittivity and Born charges with their ground state (16 atoms, 36 k-points, further k-points of its own for the field's response): 67 s on 16 vCPUs (AMD EPYC).", "Our DFT code, RPA@r²SCAN dielectric matrix at one q-point with its ground state (16 atoms, 2 k-points, 1,662 empty bands, 150 eV screening cutoff): 57 s on 16 vCPUs (AMD EPYC).", "Our DFT code, DD-RSH-CAM single point (16 atoms, 36 k-points): 3.2 min on 16 vCPUs (AMD EPYC).", "Our DFT code, DD-RSH-CAM's screened stand-in single point with band energies (16 atoms, 36 k-points, bands at 3 k-points): 9.3 min on 16 vCPUs (Intel Xeon).", "Our DFT code, r²SCAN single point (16 atoms, 36 k-points): 26 s on 4 vCPUs (Intel Xeon).", "Our DFT code, HSE06 single point with band energies (16 atoms, 36 k-points, bands at 3 k-points): 4.6 min on 16 vCPUs (Intel Xeon).", "Our DFT code, r²SCAN single point with band energies (16 atoms, 54 k-points, bands at 4 k-points): 28 s on 4 vCPUs (Intel Xeon).", "Our DFT code, r²SCAN DFPT Γ-point phonons, permittivity and Born charges with their ground state (16 atoms, 36 k-points, further k-points of its own for the field's response): 2.0 min on 16 vCPUs (AMD EPYC).", "pydefect, finite-size charge corrections, 18 runs: 2 to 3 s each on 4 vCPUs, summing to 46 s.", "Its runs, timed or not, include those on the perfect crystal, and the semilocal search for the defect's structures."]}}